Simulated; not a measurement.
{"step": "Al(CH3CH(CH2)CH3)Br* → AlBr* + CH3CH(CH2)CH3*", "abbreviations": {"CH3CH(CH2)CH3": "isobutyl, C4H9"}, "face": "γ-TiAl(110)", "about": "Part of a network of reactions for the thermal atomic layer deposition of TiAl on itself. The slab was cut from the crystal at rev-vdW-DF2's lattice (a = 2.808, c = 4.064 Å), and is 8.4 Å thick, with its lowest 57% of atoms held and Al outermost. Its indices are those of the usual four-atom cell, whose a is √2 times that one. In rev-vdW-DF2 it had the lowest surface energy, by only 1 to 3%, of 8 endings of 5 low-index faces that aren't polar, each in its smallest cell, at chemical potentials midway between those of the film's equilibria with its two neighbouring solids. In rev-vdW-DF2's tests of this slab with Cl, CO and an adatom, a finer k-mesh than the energies' moved an energy of adsorption by up to 0.02 eV (1.3%), a wider cell (where the site was the same) by 0.02 eV (1.4%), and more held layers by 0.09 eV (6.0%), where the percentages are of those energies' mean size. The film is taken to be this form of the crystal, though it may grow in another, or be amorphous. The clean slab has no moment in rev-vdW-DF2, but r²SCAN+rVV10 has a magnetic state that is 5 meV an atom lower, which isn't used.", "method": "Plane-wave PAW DFT in our DFT code. rev-vdW-DF2 made the structures and vibrations, from starts that learned potentials proposed, and r²SCAN+rVV10, optB88-vdW and RPBE are single points on those structures. optB88-vdW is close kin to rev-vdW-DF2, so their agreement shows little, and RPBE has no dispersion, so it binds large fragments too weakly. A star marks what is adsorbed. Each fragment is alone in its cell on a clean face, where a film that grows is crowded and rough. Energies are electronic, with no zero-point energy unless they say so. The slab is Al48Ti36, with its lowest 48 atoms held, in a cell of 1.37 nm² by 27.5 Å, with a dipole correction. Its k-mesh is 2×2 shifted for structures and 3×3 for energies, which are extrapolated from a Gaussian smearing of 0.2 eV. Each energy had a search for lower electronic states. rev-vdW-DF2's also tested for a magnet, and the other methods have spin only where it found one. Wavenumbers are with the slab held still, so by the reduced mass the stretch of a bond to one of its atoms is too low, by up to about half where that atom is much the lighter. Reactants and products are each at their lowest found, and apart, from runs that aren't among those timed here. Atoms count as bonded within 1.22 times the sum of their covalent radii plus 0.1 Å, and hollows of different stacking aren't told apart.", "search": "The learned potential PET-MAD began 18 scans and 40 guesses with the bonds half made, and refined the lowest, which it also tried at 24 other places. Another learned potential climbed from 32 copies of the lowest tops. DFT tried 4 of the lowest paths, and a lower one may exist. Moves between sites and conformers are taken to be faster than the step. One calculator jumped between all these structures, which is the likely cause of any warning on its trajectory's energy.", "known_errors": ["Against 15 barriers of small molecules on Ru, Rh, Ir and NiAl, derived from measurements (three are those of functionals that match molecular beams, one of them RPBE), the mean absolute error was 0.41 eV (46% of the mean size) in rev-vdW-DF2, 0.50 (55%) in r²SCAN+rVV10, 0.35 (39%) in optB88-vdW and 0.16 (18%) in RPBE. On average rev-vdW-DF2 put the 7 from the gas 0.56 eV (77%) too low, the 5 splittings on the surface 0.29 eV (31%) too low and the 3 recombinations 0.28 eV (22%) too high. In rev-vdW-DF2, 29 differences between them of over 0.2 eV (0.87 on average) were 58% off, and 86% had the right sign. So rev-vdW-DF2 missed our pass mark (0.2 eV and 25%, with differences under 50% off and 85% right in sign). RPBE met it. Trends between faces are barely tested. No measured case had a halogen, a precursor or a large ligand, or was on Mo or a silicide.", "In all 26 whole reactions that were checked against tabulated enthalpies (of metal halides, carbonyls and RuO₄), all four methods put the way from the gaseous precursor to the film too far uphill, by a mean 1.6 to 1.9 eV a molecule (47% to 57% of the mean size). Their spread doesn't show this error, and how it's shared among the steps is unknown.", "A random 162 steps were searched again on PET-MAD alone, about three times as hard and from another seed. In rev-vdW-DF2 its top was over 0.1 eV lower (about 14% of a typical barrier) in 24, and that much higher in 11. Only 10 of the lower ones were converged saddles that lead to the products, and those were at most 0.5 eV lower.", "As a test of the program alone, VASP made r²SCAN+rVV10 single points on the same structures for 1099 steps of smaller fragments without spin. Its barriers differed from our DFT code's by a mean 0.004 eV (0.6% of their mean size), and by at most 0.03."], "outcome": "The top is a saddle that was converged on DFT's forces, with a negative curvature along its mode. DFT relaxations from its two sides gave the structures before and after it. Those could stop at 0.05 eV/Å, so either may be a shelf and no true minimum.", "top_above_the_reactants_eV": {"rev-vdW-DF2": 0.42, "r²SCAN+rVV10": 0.42, "optB88-vdW": 0.43, "RPBE": 0.44, "range": "0.02 eV, 5% of their mean size (0.01 eV without RPBE)"}, "reaction_energy_eV": {"rev-vdW-DF2": 0.38, "r²SCAN+rVV10": 0.42, "optB88-vdW": 0.37, "RPBE": 0.24, "range": "0.18 eV, 51% of their mean size (0.05 eV without RPBE)", "signs": "agree"}, "rates": {"about": "By transition-state theory, at kT/h over the highest in free energy of the top and the two sides, with no tunnelling, diffusion or count of equivalent paths. Where two fragments meet, a constant is per site, and is to be multiplied by both coverages. The adsorbate's atoms vibrate harmonically on a rigid slab, with imaginary modes and those under 50 cm⁻¹ raised to that, which understates the entropy of what is loosely bound.", "°C": [200, 300, 400], "forward": {"rev-vdW-DF2_zero_point_change_to_the_top_eV": -0.02, "rev-vdW-DF2_prefactor_over_the_top_at_300_°C_per_s": "1.5e+12", "log10_rate_constant_per_s": {"rev-vdW-DF2": [7.9, 8.6, 9.2], "r²SCAN+rVV10": [7.9, 8.7, 9.2], "optB88-vdW": [7.8, 8.6, 9.1], "RPBE": [7.7, 8.5, 9.0], "range": [0.2, 0.2, 0.2], "range_without_RPBE": [0.1, 0.1, 0.1]}}, "backward": {"rev-vdW-DF2_zero_point_change_to_the_top_eV": 0.0, "rev-vdW-DF2_prefactor_over_the_top_at_300_°C_per_s": "9.1e+11", "log10_rate_constant_per_s": {"rev-vdW-DF2": [11.5, 11.6, 11.7], "r²SCAN+rVV10": [12.0, 12.0, 12.0], "optB88-vdW": [11.3, 11.4, 11.5], "RPBE": [9.8, 10.2, 10.4], "range": [2.2, 1.8, 1.6], "range_without_RPBE": [0.7, 0.6, 0.5]}}}, "in_rev-vdW-DF2": {"apart": {"Al(CH3CH(CH2)CH3)Br*": "Al to 4 Al and 1 Ti; Br to 1 Al", "AlBr*": "Al to 4 Al and 1 Ti", "CH3CH(CH2)CH3*": "C to 1 Al"}, "along_the_path": {"before": {"eV_against_the_top_on_the_structures_mesh": -0.41, "parting_Al1–C3_Å": 2.0, "bonded": "Al to 4 Al and 1 Ti; Br to 1 Al"}, "top": {"eV_against_the_top_on_the_structures_mesh": 0.0, "parting_Al1–C3_Å": 2.63, "bonded": "Al to 4 Al and 1 Ti; C to 1 Al"}, "after": {"eV_against_the_top_on_the_structures_mesh": -0.08, "parting_Al1–C3_Å": 3.49, "bonded": "Al to 4 Al and 1 Ti; C to 1 Al"}}, "at_the_top": {"bonds_to_the_slab_Å": {"Al1–Ti(s)": [2.56], "Al1–Al(s)": [2.64, 2.85, 2.86, 3.0], "C3–Al(s)": [2.1]}, "own_bonds_Å": {"Al1–Br2": 2.32, "C3–C6": 1.54, "C6–C8": 1.53, "C6–C12": 1.53}, "bader_charge_e": -0.98, "bader_charges_e": {"Al1": 0.57, "Br2": -0.77, "C3": -0.74, "C6": 0.08, "C8": 0.03, "C12": 0.01}, "work_function_eV": {"clean": 4.29, "with_it": 4.39}, "d_band_centre_of_the_bonded_atoms_when_clean_eV": 1.13, "largest_move_of_a_slab_atom_Å": 0.34, "wavenumbers_cm-1": "42i 24 38 61 67 79 113 136 159 183 237 247 296 365 388 416 506 559 798 894 927 939 978 1041 1144 1150 1181 1284 1292 1346 1362 1375 1429 1436 1447 1451 2763 2878 2901 2912 2928 2977 2991 2999 3001", "structure_Å": "Al1 0.00 0.00 1.24; Br2 0.99 0.65 3.24; C3 -2.08 -1.17 2.35; H4 -3.13 -0.80 2.39; H5 -1.55 -0.42 2.99; C6 -1.98 -2.54 3.05; H7 -2.44 -3.30 2.37; C8 -2.80 -2.56 4.35; H9 -2.41 -1.82 5.06; H10 -2.75 -3.55 4.83; H11 -3.86 -2.33 4.16; C12 -0.53 -2.94 3.30; H13 -0.05 -2.25 4.01; H14 -0.47 -3.96 3.73; H15 0.05 -2.95 2.37; Ti(s) 0.10 0.19 -1.31; Al(s) -1.98 1.61 -0.03; Al(s) 2.23 1.57 -0.02; Al(s) 2.26 -1.21 -0.01; Al(s) -2.11 -1.25 0.26"}}, "run_times": ["a search for a fragment's poses with the learned potential PET-MAD (99 atoms): 1,692 s on 16 vCPUs (Intel Xeon).", "a search for a step's saddles with the learned potential PET-MAD (99 atoms): 2,098 s on 16 vCPUs (Intel Xeon).", "rev-vdW-DF2 search for a saddle and its ends in our DFT code, with the learned potential PET-MAD choosing the steps (99 atoms): 3,065 s on 16 vCPUs (Intel Xeon).", "rev-vdW-DF2 relaxation of a slab in our DFT code (84 atoms): 24 s on 16 vCPUs (AMD EPYC).", "rev-vdW-DF2 single point on a slab in our DFT code, with a search for lower electronic states, 3 runs (84 to 99 atoms): 22 to 328 s each on 16 vCPUs (AMD EPYC).", "r²SCAN+rVV10 single point on a slab in our DFT code, with a search for lower electronic states, 2 runs (84 to 99 atoms): 122 to 181 s each on 16 vCPUs (AMD EPYC).", "optB88-vdW single point on a slab in our DFT code, with a search for lower electronic states, 2 runs (84 to 99 atoms): 37 to 177 s each on 16 vCPUs (AMD EPYC, Intel Xeon).", "RPBE single point on a slab in our DFT code, with a search for lower electronic states, 2 runs (84 to 99 atoms): 27 to 75 s each on 16 vCPUs (AMD EPYC, Intel Xeon).", "searches for saddles and their ends with a learned potential, and not DFT (99 atoms): 42 s on one shared H100.", "rev-vdW-DF2 force constants of an adsorbate by finite differences in our DFT code, 3 runs (99 atoms): 640 to 1,673 s each on 16 vCPUs (AMD EPYC, Intel Xeon)."]}